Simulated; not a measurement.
{"formula": "SrPdZn6", "space_group": "P4/mmm", "property": "relaxed structure and formation energy", "method": {"name": "r²SCAN", "program": "dft", "known_error": "On alloys and other crystals with few anions or none in our tests, it missed measured formation enthalpies by 0.05 eV per atom and volumes by 1.5% on average. Its competing phases and elements may have used any of our builds. Put on one zero, their energies agreed within 0.13 meV per atom in nine of ten, but about one magnetic run in fifty ended in another state."}, "notes": ["A learned potential took the relaxation's first steps, and DFT finished it. No distortion of lower symmetry was looked for, except any that an order of spins or orbitals brings, so the crystal may be unstable against one.", "The hull is built from a list of measured and predicted phases of these elements, in the same method. Most of those were relaxed by a learned potential and then loosely by DFT, which in a few left the potential's cell as it was.", "In our tests the cohesive energies of 22 transition metals missed by 0.4 eV per atom on average, and a compound carries its elements' errors in proportion.", "The states at the Fermi level are averaged over about 0.1 eV.", "A label such as Zn1 counts that element's sites, in the structure's order.", "The formation energy is relative to fcc Sr (ferromagnetic in r²SCAN, unlike the real metal; the moments lower that metal by about 8 meV per Sr atom), fcc Pd (ferromagnetic in r²SCAN, unlike the real metal; the moments lower that metal by about 10 meV per Pd atom) and hcp Zn.", "Our list of phases has no other structure of this formula, so none was compared."], "structure": {"cell": {"a": 4.363, "c": 7.917}, "sites": [["Sr", "1a", 0, 0, 0], ["Pd", "1b", 0, 0, 0.5], ["Zn", "2h", 0.5, 0.5, 0.1593], ["Zn", "4i", 0, 0.5, 0.3313]], "relaxed_in": "r²SCAN", "before_relaxation": {"source": "a calculated one from the Alexandria database", "space_group": "P4/mmm", "cell": {"a": 4.473, "c": 7.832}, "sites": [["Sr", "1a", 0, 0, 0], ["Pd", "1b", 0, 0, 0.5], ["Zn", "2h", 0.5, 0.5, 0.1605], ["Zn", "4i", 0, 0.5, 0.3294]]}}, "values": {"formation_energy_eV_per_atom": -0.237, "energy_above_hull_meV_per_atom": 117, "cohesive_energy_eV_per_atom": 2.08, "band_gap_eV": 0.0, "states_at_fermi_level_per_eV_per_atom": 0.46, "unenhanced_sommerfeld_coefficient_mJ_per_K2_per_mol_of_atoms": 1.07, "density_g_per_cm3": 6.46, "volume_Å3_per_atom": 18.84, "magnetic_order": "none", "dimensions_of_bonding": 3, "is_polar": false, "nearest_neighbours_Å": {"Zn–Zn": 2.52, "Pd–Zn": 2.56, "Sr–Zn": 3.33}, "neighbours": {"Sr": "16 Zn (8 at 3.33 and 8 at 3.41 Å)", "Pd": "8 Zn at 2.56 Å [cube]", "Zn1": "5 Zn (1 at 2.52 and 4 at 2.57 Å) and 4 Sr at 3.33 Å", "Zn2": "2 Pd at 2.56 Å, 7 Zn (2 at 2.57, 1 at 2.67 and 4 at 3.09 Å) and 2 Sr at 3.41 Å"}, "shortest_distances_of_other_pairs_Å": {"Sr–Pd": 3.96}, "lowest_mixture_of_other_formulas": [{"formula": "Sr4Zn51", "space_group": "R-3", "share_of_atoms": 0.444, "formation_energy_eV_per_atom": -0.219, "structure_is_from": "the Materials Project"}, {"formula": "SrPd2Zn3", "space_group": "P6/mmm", "share_of_atoms": 0.375, "formation_energy_eV_per_atom": -0.561, "structure_is_by_analogy": true}, {"formula": "SrZn5", "space_group": "Pnma", "share_of_atoms": 0.181, "formation_energy_eV_per_atom": -0.26, "structure_is_from": "the Materials Project"}], "energy_above_that_mixture_meV_per_atom": 117}, "notes_on_the_results": {"notes": ["No lower state came from starting with parallel spins."]}, "run_times": {"relaxation_and_ground_state": ["The learned potential PET-MAD, first guess at the structure, which DFT may not use (8 atoms): 11 s on 4 vCPUs (Intel Xeon).", "r²SCAN single point, 5 runs (8 atoms): from 12 s (192 k-points, light settings) to 24 s (576 k-points) on 4 vCPUs (Intel Xeon), summing to 90 s.", "r²SCAN relaxation (8 atoms, 294 k-points, 5 steps): 29 s on 4 vCPUs (Intel Xeon).", "r²SCAN single point with band energies (8 atoms, 294 k-points, bands at 160 k-points): 32 s on 4 vCPUs (Intel Xeon).", "Together these used 11 vCPU-minutes."]}}